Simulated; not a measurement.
{"formula": "Ga4SnS7", "space_group": "Pc", "property": "electronic permittivity and Born charges", "method": {"name": "HSE06 perturbation theory, with the ions held, on the structure from r²SCAN", "program": "dft", "known_error": "In our tests of HSE06 on 19 crystals without moments, the electronic permittivity was typically 2% from the measured one, and at worst 35% too low."}, "notes": ["Those differ slightly, which adds to the error of any difference between the runs, and can by itself fail a check.", "The indices and the reflectance, at normal incidence, hold well below the gap and above the vibrations, and the polarisability is by Clausius and Mossotti's relation. A single permittivity is a mean over directions, and the single index and the reflectance follow from the mean electronic permittivity. The principal indices are listed lowest first, and the birefringence is their spread.", "Tensors have x along a and y in the plane of a and b, and a Born tensor is that of the atom at its site's listed position, with a row for each direction of the field. An element's sites are numbered in the structure's order.", "The structure's stability wasn't tested in HSE06.", "The values leave out spin–orbit coupling.", "The remaining notes are on the crystal's structure and ground state.", "The gap in r²SCAN is typically 20 to 30% too narrow, by our tests."], "caution": "Some of these results are doubtful; see the notes after them.", "structure": {"cell": {"a": 7.31, "b": 6.42, "c": 12.515, "beta": 106.36}, "sites": [["Ga", "2a", 0, 0.0605, 0], ["Ga", "2a", 0.2491, 0.4251, 0.508], ["Ga", "2a", 0.3703, 0.2469, 0.2424], ["Ga", "2a", 0.5044, 0.0726, 0.0022], ["Sn", "2a", 0.8489, 0.3677, 0.1984], ["S", "2a", 0.0916, 0.0642, 0.1915], ["S", "2a", 0.2163, 0.2435, 0.9294], ["S", "2a", 0.3629, 0.4198, 0.6924], ["S", "2a", 0.4771, 0.2628, 0.4367], ["S", "2a", 0.6029, 0.0608, 0.1935], ["S", "2a", 0.7325, 0.2586, 0.9565], ["S", "2a", 0.9626, 0.2702, 0.4358]], "relaxed_in": "r²SCAN", "starting_structure": "a measured one from the Crystallography Open Database"}, "values": {"electronic_permittivity": 5.35, "refractive_index": 2.31, "principal_refractive_indices": [2.243, 2.342, 2.35], "birefringence": 0.108, "reflectance_below_the_gap": 0.157, "electronic_polarisability_Å3_per_formula_unit": 39.8, "electronic_permittivity_tensor": [[5.5, 0, 0.02], [0, 5.03, 0], [0.02, 0, 5.51]], "born_charges_e": [{"site": "Ga1", "mean": 2.49, "tensor": [[2.79, -0.32, -0.28], [0.35, 2.61, 0.62], [-0.34, 1.01, 2.06]]}, {"site": "Ga2", "mean": 2.59, "tensor": [[2.42, 0.01, 0.03], [0.1, 2.91, 0.84], [0.07, 0.68, 2.43]]}, {"site": "Ga3", "mean": 2.6, "tensor": [[2.9, 0.07, -0.27], [0.11, 1.96, -0.27], [0.08, -0.17, 2.93]]}, {"site": "Ga4", "mean": 2.53, "tensor": [[2.85, 0.34, 0.27], [-0.33, 2.53, 0.59], [0.37, 0.88, 2.22]]}, {"site": "Sn", "mean": 2.71, "tensor": [[2.96, -0.12, 0.19], [-0.11, 1.67, 0.11], [-0.02, 0.21, 3.49]]}, {"site": "S1", "mean": -1.82, "tensor": [[-2.43, 0.45, -0.22], [0.07, -1.23, -0.35], [-0.14, -0.52, -1.8]]}, {"site": "S2", "mean": -1.82, "tensor": [[-2.23, 0.01, -0.07], [0.04, -2.28, 0.01], [-0.03, -0.07, -0.95]]}, {"site": "S3", "mean": -1.73, "tensor": [[-1.38, 0, 0.04], [-0.08, -1.72, -0.73], [-0.05, -0.64, -2.09]]}, {"site": "S4", "mean": -1.92, "tensor": [[-1.48, 0.55, 0.35], [0.4, -2.01, 0.21], [0.25, 0.27, -2.29]]}, {"site": "S5", "mean": -1.81, "tensor": [[-2.43, -0.41, 0.27], [-0.08, -1.23, -0.41], [0.1, -0.4, -1.76]]}, {"site": "S6", "mean": -1.85, "tensor": [[-2.51, 0, 0], [0, -1.09, -0.2], [0.03, -0.6, -1.96]]}, {"site": "S7", "mean": -1.96, "tensor": [[-1.47, -0.46, -0.31], [-0.43, -2.11, 0.11], [-0.29, 0.74, -2.3]]}]}, "ground_state": {"method": "r²SCAN", "program": "dft", "energy_above_hull_meV_per_atom": 0, "magnetic_order": "none"}, "notes_on_the_results": {"notes": ["The field's k-mesh was a little too coarse. So HSE06's response is corrected by two thirds of the change that r²SCAN shows from that mesh to a converged one, since HSE06's electronic permittivity changed by about that share in our tests. Uncorrected, the mean electronic permittivity is 5.27."]}, "run_times": {"this_property": ["HSE06 single point (24 atoms, 12 k-points): 42 s on 16 vCPUs (AMD EPYC).", "HSE06 DFPT permittivity and Born charges with their ground state (24 atoms, 12 k-points): 18 min on 32 vCPUs (AMD EPYC).", "r²SCAN DFPT permittivity and Born charges with their ground state (24 atoms, 12 k-points): 2.1 min on 16 vCPUs (AMD EPYC).", "r²SCAN DFPT permittivity and Born charges with their ground state (24 atoms, 36 k-points, further k-points of its own for the field's response): 62 s on 16 vCPUs (AMD EPYC).", "Together these used 10 vCPU-hours."]}}